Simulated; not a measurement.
{"formula": "KBH4", "space_group": "P4_2/nmc", "property": "relaxed structure and ground state", "method": {"name": "r²SCAN+rVV10", "program": "dft", "in_general": "The crystal is relaxed with density functional theory in a plane-wave PAW code, using r²SCAN+rVV10, with spin. That is r²SCAN, a meta-GGA functional, with the nonlocal rVV10 term for dispersion forces. DFT starts from a learned potential's guess (PET-MAD or PET-OMat) where that lies near the starting structure, and from the starting structure too where the guess goes far. A few collinear magnetic orders are tried wherever a moment survives, and the relaxation keeps the starting symmetry unless such an order lowers it. All this is at 0 K, for perfectly ordered crystals, without zero-point energy, spin–orbit coupling or a Hubbard U.", "caveats": ["At room temperature it is cubic, with its BH₄ ions oriented at random. This is the ordered tetragonal form that it takes when cold."]}, "values": {"volume_Å3_per_atom": 11.62, "density_g_per_cm3": 1.29, "formation_energy_eV_per_atom": -0.461, "cohesive_energy_eV_per_atom": 3.22, "band_gap_eV": 6.41, "least_direct_gap_eV": 6.44, "magnetic_order": "none"}, "structure": {"origin_choice": 2, "cell": {"a": 4.633, "c": 6.495}, "sites": [["K", "2a", 0.75, 0.25, 0.75], ["B", "2b", 0.75, 0.25, 0.25], ["H", "8g", 0.25, 0.5341, 0.6412]], "relaxed_in": "r²SCAN+rVV10", "starting_structure": "a measured one, of the deuterated compound, from the Crystallography Open Database", "before_relaxation": {"space_group": "P4_2/nmc", "origin_choice": 2, "cell": {"a": 4.684, "c": 6.571}, "sites": [["K", "2a", 0.75, 0.25, 0.75], ["B", "2b", 0.75, 0.25, 0.25], ["H", "8g", 0.25, 0.54, 0.644]]}}, "measured": ["Measured at an unlisted temperature: a = 4.684 Å and c = 6.571 Å (Renaudin et al., Journal of Alloys and Compounds 375, 98, 2004; COD 1533050). That crystal had deuterium in place of hydrogen. The relaxed volume is 3.3% smaller. In the measured cell, the relaxed fractional coordinates put every atom within 0.04 Å of its measured place."], "notes_on_the_results": {"notes": ["Relaxed KBH₄: space group P4_2/nmc, 12 atoms in the primitive cell, 11.62 Å³ per atom, 1.29 g/cm³", "Neighbours: K has 12 H (4 at 2.73 and 8 at 2.76 Å). B has 4 H at 1.22 Å. H has 1 B at 1.22 Å and 3 K (1 at 2.73 and 2 at 2.76 Å).", "Formation energy: −0.461 eV per atom, from bcc K (space group Im-3m), α-rhombohedral B (space group R-3m) and H₂ molecules.", "Cohesive energy: 3.22 eV per atom, from free atoms. The elements' own are K 0.92, B 6.30, H 2.34.", "Magnetism: no moments survive from a start with parallel spins.", "Band gap (r²SCAN+rVV10): 6.41 eV, indirect, from Γ to M. The least direct gap is 6.44 eV, at a point near k = (0, 0, 0.17). Here k is in the reciprocal axes of the conventional cell."]}, "run_times": {"this_calculation": ["r²SCAN+rVV10 single point, 2 runs (12 atoms): 4 s (64 k-points, spin-polarised) and 4 s (256 k-points) on 4 vCPUs (AMD EPYC).", "r²SCAN+rVV10 relaxation (12 atoms, 64 k-points, 6 steps): 5 s on 4 vCPUs (AMD EPYC).", "r²SCAN+rVV10 single point with band energies, 3 runs (12 atoms, 64 k-points): from 3 s (bands at 20 k-points) to 4 s (bands at 66 k-points) on 4 vCPUs (AMD EPYC), summing to 10 s.", "Together these used 92 vCPU-seconds."]}}